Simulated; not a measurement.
{"formula": "Au2CuAl", "space_group": "P4/mmm", "property": "Mössbauer parameters", "of": {"nucleus": "197Au"}, "method": {"name": "r²SCAN", "program": "dft", "known_error": "Those of linear gold(I) were 11 to 38% too small, and those of square-planar gold(III) up to 1.9 mm/s off, most of all where the measured one is near zero."}, "notes": ["Spin–orbit coupling is left out, which can move the gradients at and beside Au. In our tests it moved some heavy elements' by next to nothing, and Bi's in Bi₂Se₃ by over half."], "values": {"sites": {"Au": {"isomer_shift_mm_per_s": null, "quadrupole_splitting_mm_per_s": -0.93, "Vzz_1e21_V_per_m2": -8.49, "asymmetry": 0.41, "Vzz_axis": "at right angles to c"}}}, "structure": {"cell": {"a": 4.274, "c": 3.327}, "sites": [["Au", "2e", 0, 0.5, 0.5], ["Cu", "1a", 0, 0, 0], ["Al", "1c", 0.5, 0.5, 0]], "relaxed_in": "r²SCAN", "starting_structure": "a calculated one from the Open Quantum Materials Database"}, "ground_state": {"method": "r²SCAN", "program": "dft", "energy_above_hull_meV_per_atom": 23, "magnetic_order": "none"}, "notes_on_the_results": {"notes": ["The parameters are for atoms at rest. Velocities are for the γ ray of 77.3 keV. The splitting has the sign of eQVzz, for the ground level's tabulated quadrupole moment Q of +547 mb (Stone, IAEA, INDC(NDS)-0833, 2021).", "At Au the isomer shift comes out as +2.24 mm/s.", "By Löwdin's projections in the DFT code, Au's d orbitals hold 9.67 electrons, and dxy + dx²−y² − (dxz + dyz)/2 − dz² is −0.07, with z along the axis of Vzz. These counts move charge from anions to cations, so they compare only between sites with like neighbours, and to about 0.03 electron. A positive imbalance makes Vzz more positive, but uneven p orbitals, which aren't counted, often outweigh it.", "The isomer shift is against a source in Pt, from the density at the nucleus by a straight line that is fitted to the measured shifts of 12 sites. It misses those by nearly a fifth of their range, so the shift isn't given as a value.", "The remaining notes are on the crystal's structure and ground state.", "The crystal lies 23 meV per atom above another structure of this formula, one from the Materials Project in space group Fm-3m."]}, "run_times": {"this_property": ["r²SCAN single point with electric field gradients (4 atoms, 16,224 k-points): 70 s on 4 vCPUs (Intel Xeon).", "r²SCAN single point with electric field gradients on a coarser k-mesh as a check (4 atoms, 6,272 k-points): 16 s on 4 vCPUs (Intel Xeon).", "r²SCAN single point (4 atoms, 3,328 k-points): 36 s on 4 vCPUs (Intel Xeon).", "Together these used 8.1 vCPU-minutes."]}}